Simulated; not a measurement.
{"formula": "Cu3TiO4", "space_group": "Pnnm", "property": "electric field gradients and quadrupole couplings", "method": {"name": "r²SCAN+U (U = 3 eV on Cu and 1.4 eV on Ti)", "program": "dft", "known_error": "In our tests on 74 crystals, none a known magnet or with a U, 83 quadrupole couplings lay typically 10% from the measured ones, but small ones can be far off, and in four salts with nearly degenerate d orbitals Fe's Mössbauer splittings were mostly 1.6 to 3 times too large."}, "notes": ["The gradients are for atoms at rest. Vzz is the tensor's principal value of largest size. A coupling is the size of eQVzz/h, for the isotope's tabulated quadrupole moment Q (Stone, IAEA, INDC(NDS)-0833, 2021). A site's number counts its element's sites in the structure's order.", "The gradients are those of the magnetic state, whose order, uneven filling of the orbitals or slight distortion can give a site a gradient or an asymmetry that the structure's symmetry forbids. Where it makes a site's atoms differ, the largest is given. An NQR line leaves out the hyperfine field of that order, which would split it.", "The remaining notes are on the crystal's structure and ground state.", "In our tests on ten oxides and oxychlorides of divalent Cu, the gap in r²SCAN with a U missed measured ones by 0.4 eV on average, and was from 1.0 too narrow to 0.4 too wide.", "r²SCAN+U can choose the wrong magnetic order, or give one to a crystal that really has none."], "caution": "The crystal's structure or ground state is in some doubt; see the notes after the results.", "structure": {"cell": {"a": 5.652, "b": 11.27, "c": 2.945}, "sites": [["Cu", "2a", 0, 0, 0], ["Cu", "4g", 0.3596, 0.2631, 0], ["Ti", "2c", 0, 0.5, 0], ["O", "4g", 0.3219, 0.4257, 0], ["O", "4g", 0.399, 0.1014, 0]], "relaxed_in": "r²SCAN+U (U = 3 eV on Cu and 1.4 eV on Ti)", "starting_structure": "a calculated one from the Materials Project"}, "values": {"sites": {"Cu1": {"Vzz_1e21_V_per_m2": -12.5, "asymmetry": 0.2, "Vzz_axis": "at 89° to its shortest bond (to O)", "isotope": "63Cu", "quadrupole_coupling_size_MHz": 66.5, "highest_NQR_line_MHz": 33.5}, "Cu2": {"Vzz_1e21_V_per_m2": -10.6, "asymmetry": 0.01, "Vzz_axis": "towards a neighbouring O", "isotope": "63Cu", "quadrupole_coupling_size_MHz": 56.2, "highest_NQR_line_MHz": 28.1}, "Ti": {"Vzz_1e21_V_per_m2": -2.66, "asymmetry": 0.45, "isotope": "49Ti", "quadrupole_coupling_size_MHz": 15.9, "highest_NQR_line_MHz": 3.33}, "O1": {"Vzz_1e21_V_per_m2": 1.89, "asymmetry": 0.37, "isotope": "17O", "quadrupole_coupling_size_MHz": 1.17, "highest_NQR_line_MHz": 0.343}, "O2": {"Vzz_1e21_V_per_m2": 4.25, "asymmetry": 0.39, "isotope": "17O", "quadrupole_coupling_size_MHz": 2.63, "highest_NQR_line_MHz": 0.767}}}, "ground_state": {"method": "r²SCAN+U", "program": "dft", "energy_above_hull_meV_per_atom": 20, "magnetic_order": "antiferromagnetic"}, "notes_on_the_results": {"notes": ["By Löwdin's projections, Cu1's d orbitals hold 9.30 electrons, and dxy + dx²−y² − (dxz + dyz)/2 − dz² is −0.63, with z along the axis of Vzz; Cu2's d orbitals hold 9.71 electrons, and dxy + dx²−y² − (dxz + dyz)/2 − dz² is +0.25, with z along the axis of Vzz. These counts move charge from anions to cations, so they compare only between sites with like neighbours, and to about 0.03 electron. A positive imbalance makes Vzz more positive, but uneven p orbitals, which aren't counted, often outweigh it.", "The remaining notes are on the crystal's structure and ground state.", "The crystal's relaxation began in space group P2_1/c with 16 atoms in the primitive cell, and ended within 0.03 Å of the higher symmetry of space group Pnnm.", "The electrons with a U may settle in several states, and this is the lowest that a search found in this cell."]}, "run_times": {"this_property": ["r²SCAN+U single point with electric field gradients (32 atoms, 120 k-points, spin-polarised): 92 s on 16 vCPUs (AMD EPYC).", "r²SCAN+U single point (32 atoms, 120 k-points, spin-polarised): 89 s on 16 vCPUs (AMD EPYC).", "Together these used 48 vCPU-minutes."]}}